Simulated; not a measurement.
{"formula": "NiRhO4", "space_group": "Cmmm", "property": "relaxed structure and formation energy", "method": {"name": "r²SCAN+U (U = 2.4 eV on Ni)", "program": "dft", "known_error": "On oxides and halides with a U in our tests, it missed measured formation enthalpies by 0.03 eV per atom and volumes by 1% on average. Its competing phases and elements may have used any of our builds. Put on one zero, their energies agreed within 0.13 meV per atom in nine of ten, but about one magnetic run in fifty ended in another state."}, "notes": ["A learned potential took the relaxation's first steps, and DFT finished it. No distortion of lower symmetry was looked for, except any that an order of spins or orbitals brings, so the crystal may be unstable against one.", "The hull is built from a list of measured and predicted phases of these elements, in the same method. Most of those were relaxed by a learned potential and then loosely by DFT, which in a few left the potential's cell as it was.", "The energies of the metals with a U, and of O₂, F₂ and Cl₂, each have a shift that is fitted to measured formation enthalpies.", "The states at the Fermi level are averaged over about 0.1 eV.", "A label such as O1 counts that element's sites, in the structure's order.", "The formation energy is relative to Ni's fitted energy, fcc Rh and O₂'s fitted energy.", "Our list of phases has no other structure of this formula, so none was compared.", "The calculation leaves out spin–orbit coupling, which is strong on Rh, and can change or remove the moments, and with them the order and any gap.", "r²SCAN+U can choose the wrong magnetic order, or give one to a crystal that really has none."], "caution": "Some of these results are doubtful; see the notes after them.", "structure": {"cell": {"a": 6.209, "b": 6.293, "c": 3.032}, "sites": [["Ni", "2a", 0, 0, 0], ["Rh", "2c", 0.5, 0, 0.5], ["O", "4h", 0.197, 0, 0.5], ["O", "4i", 0, 0.3033, 0]], "relaxed_in": "r²SCAN+U (U = 2.4 eV on Ni)", "before_relaxation": {"source": "a calculated one from the Open Quantum Materials Database", "space_group": "Cmmm", "cell": {"a": 6.259, "b": 6.417, "c": 3.052}, "sites": [["Ni", "2a", 0, 0, 0], ["Rh", "2c", 0.5, 0, 0.5], ["O", "4h", 0.198, 0, 0.5], ["O", "4i", 0, 0.3061, 0]]}}, "values": {"formation_energy_eV_per_atom": -0.853, "energy_above_hull_meV_per_atom": 90, "band_gap_eV": 0.0, "states_at_fermi_level_per_eV_per_atom": 0.43, "unenhanced_sommerfeld_coefficient_mJ_per_K2_per_mol_of_atoms": 1.02, "density_g_per_cm3": 6.32, "volume_Å3_per_atom": 9.87, "magnetic_order": "ferrimagnetic", "kind_of_order_is_decided_in_this_method": true, "net_moment_μB_per_formula_unit": 0.05, "dimensions_of_bonding": 3, "is_polar": false, "nearest_neighbours_Å": {"Rh–O": 1.88, "Ni–O": 1.91}, "neighbours": {"Ni": "6 O (2 at 1.91 and 4 at 1.95 Å) [NiO₆ octahedron, angles 78 to 102°]", "Rh": "6 O (2 at 1.88 and 4 at 1.96 Å) [RhO₆ octahedron, angles 78 to 102°]", "O1": "1 Rh at 1.88 Å and 2 Ni at 1.95 Å", "O2": "1 Ni at 1.91 Å and 2 Rh at 1.96 Å"}, "shortest_distances_of_other_pairs_Å": {"Ni–Ni": 3.03, "Rh–Rh": 3.03, "Ni–Rh": 3.45}, "lowest_mixture_of_other_formulas": [{"formula": "RhO2", "space_group": "P4_2/mnm", "share_of_atoms": 0.5, "formation_energy_eV_per_atom": -1.055, "structure_is_from": "the Materials Project"}, {"formula": "Ni7O8", "space_group": "Fm-3m", "share_of_atoms": 0.357, "formation_energy_eV_per_atom": -1.166, "structure_is_from": "our own calculations"}, {"formula": "O2", "share_of_atoms": 0.143}], "energy_above_that_mixture_meV_per_atom": 90}, "notes_on_the_results": {"notes": ["Through its 6 O, Ni shares edges with 2 Ni, and corners with 8 Rh. Through its 6 O, Rh shares edges with 2 Rh, and corners with 8 Ni.", "Occupations of the d shells' natural orbitals, out of 1 for each spin, with U = 2.4 eV on Ni: Ni, majority 0.99 × 2, 0.98, 0.87, 0.83 and minority 0.99 × 2, 0.98, 0.26, 0.24.", "The electrons with a U may settle in several states, and this is the lowest that a search found in this cell.", "The crystal comes out as a metal with its U, which suits insulators: a U favours moments, and an order of charges or orbitals that would open a gap can be missed."]}, "run_times": {"relaxation_and_ground_state": ["The learned potential PET-OMat, first guess at the structure, which DFT may not use (6 atoms): 14 s on 4 vCPUs (Intel Xeon).", "r²SCAN+U single point, 17 runs: from 5 s (6 atoms, 448 k-points, light settings) to 28 s (6 atoms, 1,440 k-points, spin-polarised) on 4 vCPUs, summing to 3.4 min.", "r²SCAN+U single point, 8 runs (spin-polarised): from 12 s (12 atoms, 224 k-points, light settings) to 40 s (24 atoms, 360 k-points) on 16 vCPUs, summing to 2.7 min.", "r²SCAN+U search for the lowest filling of the orbitals, 3 runs (6 atoms, 54 k-points, spin-polarised, light settings): 7 to 11 s each on 4 vCPUs (AMD EPYC), summing to 28 s.", "r²SCAN+U relaxation, 6 runs (spin-polarised): from 13 s (6 atoms, 600 k-points, 8 steps) to 46 s (12 atoms, 324 k-points, 11 steps) on 16 vCPUs, summing to 2.3 min.", "r²SCAN+U relaxation (6 atoms, 576 k-points, 6 steps): 16 s on 4 vCPUs (AMD EPYC).", "r²SCAN+U single point with band energies (6 atoms, 1,440 k-points, bands at 562 k-points, spin-polarised): 11 s on 16 vCPUs (AMD EPYC).", "Together these used 1.7 vCPU-hours."]}}